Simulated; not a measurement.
{"material": "amorphous SiO₂/largely crystalline HfO₂ with an oxide layer of 75% Mo and 25% Sc", "family": "dipole layers between amorphous silica and largely crystalline hafnia", "design": {"dopant": "Sc", "codopant": "Mo", "share": 75}, "added_cations_1e14_per_cm2": {"Mo": 5.44, "Sc": 1.81}, "method": "Learned potentials made this structure. NEP89 quenched the two films, and PET-MAD relaxed them, and then, with every mass set to 25 u, melted the middle of the stack at 5000 K, held it at 3200 K for 4.5 ps, cooled it to 1400 K in 9 ps and then to 100 K, and relaxed it. r²SCAN at 500 eV (PAW, Γ point, dipole correction) then relaxed it for up to 12 steps, towards 0.12 eV/Å. Atoms tagged 0 stayed where the potentials put them, and those tagged 2 moved as one body. The undoped stacks' and crystalline oxides' values were calculated beforehand in the DFT code, with the same PAW files. A threshold shift is the vacuum step of a blank, which is the same stack with a layer of HfO₂, less this stack's.", "check_against_measurements": "This method missed its check: for six elements, differences between mean shifts were 0.32 V off, where 0.25 was allowed and predicting no change gives 0.44. That supports a large change's direction, and not its size. The other quantities are unchecked. No measured shift was compared for Mo. Measured with Sc alone, in other stacks: −0.05 V for a whole film of its oxide, with fixed charge taken out (Adachi et al., ECS Transactions 11(4), 157, 2007).", "limits": "There is no silicon channel, gate metal or fixed charge, and the layer was put at the interface by hand. The potentials have no explicit long-range electrostatics. PET-MAD's energies favour large dipoles more than r²SCAN's do, so it probably exaggerates differences between layers. The slab's free faces can set its gap. The melt's height is fixed by an assumed volume for each oxide, which the added thickness mostly repeats.", "note": "This is one small glass. Its step scatters from glass to glass by 0.6 to 1.2 V, depending on the layer, so only the mean of many is a prediction. A state's shares are as the DFT code divides it among the atoms, and another division would give other shares.", "zero_of_the_shifts": "The blank only adds HfO₂ to HfO₂, which should shift nothing, yet its vacuum step lies 0.26 ± 0.05 V from that of the stack with no layer, for an unknown cause. So the zero of these shifts is unsure by about that much, and those from the blank were mostly more negative than the measured ones. This layer's mean shift is negative from the blank and positive from the stack with no layer, so the calculation doesn't show which way it moves a threshold.", "threshold_shift_of_all_cells_V": {"mean": -0.142, "standard_error": 0.07, "cells": 127, "mean_from_the_stack_with_no_layer": 0.121}, "r2SCAN": {"vacuum_step_hafnia_less_silica_eV": -0.614, "slab_gap_eV": 2.546, "highest_filled_state_shares": {"O": 0.95, "Si": 0.0, "Hf": 0.05, "Sc": 0.0, "Mo": 0.0}, "lowest_empty_state_shares": {"O": 0.37, "Si": 0.0, "Hf": 0.04, "Sc": 0.01, "Mo": 0.58}, "threshold_shift_V": -0.936, "largest_force_left_eV_per_angstrom": 0.11, "dopants": {"Mo": {"effective_coordination_number": 3.89, "oxygen_bond_angstrom": 1.786, "share_of_its_oxygens_on_Si": 0.15, "share_of_its_oxygens_on_Hf": 0.58}, "Sc": {"effective_coordination_number": 6.07, "oxygen_bond_angstrom": 2.155, "share_of_its_oxygens_on_Si": 0.0, "share_of_its_oxygens_on_Hf": 0.86}}, "Si_O_Si_bridges": 46, "oxygens_on_one_Si": 4, "O_O_bonds": 0}, "structure_from_the_learned_potentials": {"cell_angstrom": [10.5, 10.5, 30.0], "elements": "O O Si O O O O O O O Si O O O Si Si O O Si Si O O Si Si O O Si O Si Si O Si Si Si Si Si O Si Si O Si O Si O O O O O Si O O O O O O Si O O O O O O O Si O O Si O O O O O Hf O O Hf O O O O O Hf Hf Hf O Hf O O O O Hf O O O Hf O O Hf Hf O O O O O O O Hf O O O Hf Hf Hf O O O O O O O O Hf O O O Hf Hf Hf O Hf O Hf O O Hf O O O O Hf Hf Hf O O O O O O Sc Mo O Mo O Mo O Mo O O O O Mo O O O O O Sc O O O O O Mo", "tags": "01011101001011010000100101111100011100000000010100001111011111011111100021121221221111222221221111221121121221112112212122112112122221121122122111111111111111111111111111111", "positions_angstrom": [[8.918, 8.432, 8.203], [3.217, 10.372, 12.095], [9.775, 1.052, 6.969], [7.933, 10.089, 10.021], [9.922, 8.159, 10.543], [5.555, 0.641, 10.866], [4.837, 8.443, 7.801], [10.354, 6.367, 12.468], [6.283, 1.078, 8.417], [0.777, 1.049, 6.382], [5.97, 7.453, 10.981], [5.702, 6.305, 5.372], [0.891, 0.048, 10.697], [4.979, 6.856, 9.819], [7.134, 6.383, 6.245], [1.617, 10.12, 12.088], [3.78, 4.45, 5.118], [2.109, 9.531, 5.257], [1.842, 8.138, 6.098], [5.511, 2.351, 7.771], [8.384, 7.672, 17.629], [2.535, 3.349, 7.071], [4.111, 5.93, 5.768], [7.793, 3.747, 10.133], [6.579, 3.515, 7.548], [1.318, 8.551, 12.305], [0.49, 1.343, 9.808], [3.981, 5.064, 11.356], [0.546, 7.424, 11.438], [8.575, 8.605, 9.761], [4.159, 5.885, 7.392], [8.142, 3.76, 7.27], [2.794, 3.078, 8.64], [9.526, 2.961, 12.119], [2.457, 5.183, 10.881], [0.556, 5.086, 13.174], [8.94, 2.442, 6.67], [2.239, 0.499, 5.955], [9.228, 8.556, 6.612], [8.087, 7.658, 5.843], [5.133, 6.892, 8.235], [8.111, 5.044, 6.245], [3.501, 2.99, 5.807], [4.367, 2.756, 8.84], [4.866, 2.257, 6.297], [10.459, 2.425, 10.896], [2.849, 6.98, 5.449], [6.329, 4.392, 10.374], [3.508, 9.333, 8.13], [3.264, 0.193, 7.236], [6.653, 6.576, 7.787], [2.259, 8.384, 7.667], [7.408, 7.643, 10.305], [1.725, 6.624, 10.617], [1.719, 4.579, 12.186], [4.401, 10.018, 11.061], [0.204, 7.961, 6.155], [2.328, 4.358, 9.507], [7.648, 2.144, 10.272], [6.108, 6.344, 12.13], [5.236, 8.741, 11.585], [7.855, 4.744, 19.084], [8.663, 4.085, 8.781], [6.864, 0.8, 9.909], [3.605, 9.726, 9.676], [8.633, 4.133, 11.452], [5.529, 4.897, 11.708], [1.856, 1.866, 9.138], [10.192, 3.742, 13.376], [9.102, 10.183, 6.36], [2.8, 1.732, 5.024], [9.939, 0.973, 8.589], [10.378, 8.024, 24.549], [5.095, 10.447, 21.181], [10.203, 2.585, 18.729], [6.877, 2.776, 24.552], [3.081, 7.931, 19.045], [1.63, 4.069, 24.923], [3.377, 1.301, 23.162], [3.042, 0.173, 19.317], [10.376, 9.275, 22.966], [3.378, 2.775, 24.549], [4.168, 3.615, 17.42], [10.398, 9.256, 20.869], [1.351, 0.304, 17.443], [8.847, 6.587, 19.551], [8.628, 1.63, 24.976], [3.377, 6.552, 23.164], [6.879, 6.551, 23.163], [8.626, 9.319, 24.924], [8.628, 5.439, 23.451], [8.518, 10.421, 21.311], [10.378, 6.553, 23.16], [1.626, 1.628, 24.974], [5.085, 0.917, 19.323], [5.694, 3.96, 13.03], [5.869, 3.757, 16.131], [10.411, 3.859, 20.769], [3.378, 8.025, 24.551], [5.127, 1.629, 24.975], [1.615, 10.354, 21.438], [3.184, 5.282, 19.347], [10.377, 1.302, 23.163], [3.465, 2.394, 12.691], [6.839, 7.323, 19.522], [5.128, 6.879, 24.976], [2.864, 9.426, 17.561], [6.877, 9.274, 22.967], [10.377, 4.026, 22.969], [3.576, 9.905, 15.762], [6.853, 8.886, 20.927], [5.262, 0.237, 16.026], [6.879, 8.024, 24.55], [6.899, 9.527, 16.192], [1.611, 5.145, 21.351], [5.123, 4.069, 24.924], [8.624, 4.071, 24.926], [7.1, 9.935, 19.11], [6.878, 1.302, 23.164], [5.196, 4.919, 21.178], [8.63, 6.878, 24.976], [5.127, 0.188, 23.451], [1.669, 7.87, 21.248], [4.94, 7.911, 20.946], [3.377, 4.025, 22.966], [3.302, 3.924, 20.822], [7.064, 3.889, 20.786], [1.626, 0.189, 23.448], [8.804, 2.706, 20.976], [5.127, 5.439, 23.451], [5.127, 9.319, 24.924], [8.626, 0.19, 23.45], [6.877, 4.024, 22.968], [3.189, 5.335, 16.66], [3.258, 9.182, 20.876], [1.626, 9.319, 24.922], [0.013, 5.308, 19.357], [8.672, 5.266, 21.32], [3.378, 9.273, 22.966], [10.378, 2.775, 24.552], [1.589, 6.595, 19.761], [1.627, 5.439, 23.451], [1.626, 6.879, 24.976], [8.693, 7.937, 21.06], [4.912, 1.674, 17.339], [10.37, 0.262, 19.533], [6.593, 2.074, 20.059], [3.551, 7.006, 14.447], [8.52, 1.221, 19.62], [1.18, 1.613, 18.698], [3.538, 3.134, 15.289], [4.556, 2.755, 13.903], [0.02, 7.85, 19.3], [7.267, 3.994, 17.318], [1.591, 2.649, 20.477], [2.412, 6.462, 15.556], [8.79, 1.68, 12.814], [8.43, 4.842, 16.426], [1.067, 5.568, 14.648], [2.225, 2.745, 17.824], [9.636, 0.431, 13.942], [4.94, 9.728, 17.96], [7.785, 2.347, 17.678], [5.584, 7.3, 17.35], [4.142, 2.714, 19.517], [5.578, 4.708, 18.362], [4.926, 6.486, 19.397], [5.497, 1.248, 14.28], [1.864, 7.818, 16.588], [0.919, 0.414, 13.342], [9.512, 0.854, 15.568], [8.891, 9.434, 13.714], [6.826, 8.485, 17.672]]}, "structure_after_r2SCAN": {"cell_angstrom": [10.5, 10.5, 30.0], "elements": "O O Si O O O O O O O Si O O O Si Si O O Si Si O O Si Si O O Si O Si Si O Si Si Si Si Si O Si Si O Si O Si O O O O O Si O O O O O O Si O O O O O O O Si O O Si O O O O O Hf O O Hf O O O O O Hf Hf Hf O Hf O O O O Hf O O O Hf O O Hf Hf O O O O O O O Hf O O O Hf Hf Hf O O O O O O O O Hf O O O Hf Hf Hf O Hf O Hf O O Hf O O O O Hf Hf Hf O O O O O O Sc Mo O Mo O Mo O Mo O O O O Mo O O O O O Sc O O O O O Mo", "tags": "01011101001011010000100101111100011100000000010100001111011111011111100021121221221111222221221111221121121221112112212122112112122221121122122111111111111111111111111111111", "positions_angstrom": [[8.918, 8.432, 8.203], [3.214, 10.342, 12.088], [9.775, 1.052, 6.969], [7.954, 10.082, 10.016], [9.911, 8.088, 10.553], [5.568, 0.612, 10.859], [4.837, 8.443, 7.801], [10.402, 6.307, 12.502], [6.283, 1.078, 8.417], [0.777, 1.049, 6.382], [5.961, 7.435, 10.979], [5.702, 6.305, 5.372], [0.909, 0.005, 10.658], [4.968, 6.838, 9.817], [7.134, 6.383, 6.245], [1.618, 10.088, 12.064], [3.78, 4.45, 5.118], [2.109, 9.531, 5.257], [1.842, 8.138, 6.098], [5.511, 2.351, 7.771], [8.546, 7.289, 17.473], [2.535, 3.349, 7.071], [4.111, 5.93, 5.768], [7.796, 3.74, 10.135], [6.579, 3.515, 7.548], [1.309, 8.527, 12.3], [0.494, 1.32, 9.806], [4.004, 5.031, 11.408], [0.551, 7.375, 11.457], [8.58, 8.584, 9.767], [4.159, 5.885, 7.392], [8.142, 3.76, 7.27], [2.794, 3.078, 8.64], [9.506, 2.914, 12.123], [2.491, 5.154, 10.888], [0.591, 4.99, 13.157], [8.94, 2.442, 6.67], [2.239, 0.499, 5.955], [9.228, 8.556, 6.612], [8.087, 7.658, 5.843], [5.133, 6.892, 8.235], [8.111, 5.044, 6.245], [3.501, 2.99, 5.807], [4.367, 2.756, 8.84], [4.866, 2.257, 6.297], [10.436, 2.367, 10.905], [2.849, 6.98, 5.449], [6.338, 4.393, 10.375], [3.508, 9.333, 8.13], [3.264, 0.193, 7.236], [6.653, 6.576, 7.787], [2.259, 8.384, 7.667], [7.386, 7.642, 10.282], [1.753, 6.597, 10.651], [1.707, 4.472, 12.122], [4.405, 10.002, 11.059], [0.204, 7.961, 6.155], [2.37, 4.38, 9.486], [7.648, 2.136, 10.266], [6.126, 6.337, 12.131], [5.227, 8.72, 11.587], [8.097, 4.358, 18.903], [8.663, 4.085, 8.781], [6.874, 0.786, 9.906], [3.608, 9.722, 9.672], [8.645, 4.11, 11.453], [5.562, 4.877, 11.739], [1.85, 1.879, 9.145], [10.2, 3.671, 13.374], [9.102, 10.183, 6.36], [2.8, 1.732, 5.024], [9.939, 0.973, 8.589], [10.575, 7.663, 24.398], [5.285, 10.113, 21.012], [10.395, 2.27, 18.65], [7.074, 2.415, 24.4], [3.252, 7.657, 18.878], [1.828, 3.708, 24.772], [3.575, 0.94, 23.011], [3.218, -0.106, 19.172], [10.573, 8.914, 22.814], [3.575, 2.413, 24.398], [4.329, 3.347, 17.323], [10.586, 8.91, 20.714], [1.557, 0.033, 17.293], [9.045, 6.246, 19.383], [8.825, 1.269, 24.825], [3.575, 6.19, 23.013], [7.076, 6.19, 23.012], [8.823, 8.958, 24.772], [8.825, 5.077, 23.3], [8.713, 10.069, 21.151], [10.576, 6.192, 23.009], [1.824, 1.267, 24.823], [5.262, 0.637, 19.186], [5.822, 3.946, 13.047], [6.014, 3.488, 15.983], [10.594, 3.517, 20.608], [3.575, 7.664, 24.4], [5.324, 1.267, 24.824], [1.809, 10.016, 21.28], [3.392, 4.96, 19.194], [10.574, 0.941, 23.012], [3.746, 2.315, 12.626], [7.046, 6.919, 19.424], [5.325, 6.517, 24.824], [3.073, 9.176, 17.399], [7.074, 8.913, 22.816], [10.574, 3.664, 22.818], [3.811, 9.645, 15.606], [7.057, 8.513, 20.778], [5.487, -0.029, 15.899], [7.076, 7.662, 24.399], [7.082, 9.187, 16.037], [1.801, 4.816, 21.193], [5.32, 3.708, 24.773], [8.821, 3.71, 24.774], [7.348, 9.532, 18.95], [7.075, 0.94, 23.012], [5.388, 4.58, 21.051], [8.827, 6.517, 24.825], [5.325, -0.173, 23.299], [1.868, 7.529, 21.094], [5.12, 7.582, 20.777], [3.574, 3.664, 22.814], [3.49, 3.621, 20.695], [7.255, 3.566, 20.627], [1.823, -0.172, 23.297], [8.982, 2.372, 20.855], [5.324, 5.078, 23.3], [5.324, 8.958, 24.773], [8.823, -0.171, 23.299], [7.074, 3.662, 22.816], [3.428, 5.13, 16.566], [3.444, 8.865, 20.718], [1.823, 8.958, 24.77], [0.219, 4.98, 19.205], [8.859, 4.917, 21.154], [3.575, 8.912, 22.815], [10.575, 2.414, 24.4], [1.786, 6.277, 19.6], [1.824, 5.078, 23.3], [1.823, 6.517, 24.824], [8.904, 7.584, 20.91], [5.076, 1.408, 17.206], [10.572, -0.075, 19.383], [6.798, 1.744, 19.898], [3.747, 6.698, 14.27], [8.734, 0.892, 19.495], [1.39, 1.297, 18.601], [3.652, 2.934, 15.224], [4.779, 2.637, 13.904], [0.21, 7.521, 19.139], [7.454, 3.647, 17.16], [1.795, 2.314, 20.361], [2.634, 6.215, 15.433], [8.74, 1.653, 12.816], [8.607, 4.448, 16.223], [1.195, 5.4, 14.611], [2.402, 2.46, 17.727], [9.611, 0.331, 13.846], [5.154, 9.477, 17.815], [7.942, 1.986, 17.496], [5.736, 7.018, 17.27], [4.331, 2.408, 19.404], [5.801, 4.37, 18.249], [5.128, 6.184, 19.234], [5.704, 1.108, 14.228], [2.085, 7.606, 16.4], [0.91, 0.396, 13.298], [9.452, 0.58, 15.503], [8.917, 9.339, 13.471], [7.031, 8.173, 17.525]]}, "run_times": ["melt and quench of 2 cells with the learned potential PET-MAD, 64 runs (173 atoms): 3,276 to 6,754 s each on 4 vCPUs (AMD EPYC).", "r²SCAN relaxation, 128 runs (173 atoms): 110 to 1,056 s each on 16 vCPUs (AMD EPYC, Intel Xeon).", "HSE06 single point, 4 runs (173 atoms): 512 to 878 s each on 16 vCPUs (AMD EPYC, Intel Xeon)."]}